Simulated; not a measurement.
{"formula": "Na3LaNd2Se6", "space_group": "C2/m", "property": "effective masses", "method": {"name": "r²SCAN+rVV10 without spin–orbit coupling or phonons, as the bare bands' conductivity masses, averaged over each edge's carriers at 300 K", "program": "Our DFT code and BoltzTraP2 26.3.1", "known_error": "We have no test with 4f electrons in the core, and in our tests against HSE06 with spin–orbit coupling, r²SCAN's mean masses were 8% off for the electrons of 12 semiconductors and 13% off for the holes of nine, which were mostly too light."}, "notes": ["A carrier's mass is the harmonic mean over directions.", "The distance to the next band is the least at one k-point, among the states within 0.1 eV of the edge.", "Real 4f levels, which are left out, can lie within the gap, and then take the place of a band edge.", "Coordinates of k are in the reciprocal axes of the conventional cell.", "The remaining notes are on the crystal's structure and ground state.", "Nd is calculated as trivalent, with its 4f electrons held in the core, so their moment and levels are left out. Its PAW file is pslibrary's, regenerated with an added f projector that was set by agreement with VASP.", "The gap in r²SCAN+rVV10 is usually too narrow, but the 4f levels that are left out, above all Pr's and Tb's, can really lie inside a wide gap, and make the real one narrower still."], "structure": {"cell": {"a": 7.415, "b": 12.846, "c": 7.297, "beta": 109.8}, "sites": [["Na", "2a", 0, 0, 0], ["Na", "4g", 0, 0.3336, 0], ["La", "2d", 0, 0.5, 0.5], ["Nd", "4h", 0, 0.1667, 0.5], ["Se", "4i", 0.2431, 0, 0.7415], ["Se", "8j", 0.249, 0.3313, 0.7409]], "relaxed_in": "r²SCAN+rVV10", "starting_structure": "a calculated one from the Alexandria database"}, "values": {"electron_mass_mₑ": 0.53, "electron_masses_by_direction_mₑ": {"along b": 0.49, "at 3° from a": 0.5, "at 3° from the normal to the ab plane": 0.6}, "electron_density_of_states_mass_mₑ": 1.3, "effective_density_of_conduction_states_at_300_K_per_cm3": 3.6e+19, "conduction_bottom_at": "zone-boundary point k = (0, 1, 0)", "distance_to_the_next_conduction_band_eV": 0.38, "hole_mass_mₑ": 1.2, "hole_masses_by_direction_mₑ": {"normal to the ab plane": 0.65, "along a": 2.0, "along b": 2.0}, "hole_density_of_states_mass_mₑ": 3.4, "effective_density_of_valence_states_at_300_K_per_cm3": 1.5e+20, "valence_top_at": "near k = (0.17, 0.15, −0.05)", "distance_to_the_next_valence_band_eV": 0.0}, "ground_state": {"method": "r²SCAN+rVV10", "program": "our DFT code", "energy_above_hull_meV_per_atom": 0, "magnetic_order_without_4f_moments": "none"}, "notes_on_the_results": {"notes": ["The valence band comes within 0.02 eV of its top at a point near k = (0, 0.33, 0) too."]}, "run_times": {"this_property": ["Our DFT code, r²SCAN+rVV10 single point with band energies, 6 runs (12 atoms, 30 k-points): from 10 s (bands at 85 k-points) to 39 s (bands at 259 k-points) on 16 vCPUs (Intel Xeon), summing to 2.3 min.", "Our DFT code, r²SCAN+rVV10 single point with band energies (12 atoms, 30 k-points, bands at 1 k-point): 11 s on 4 vCPUs (Intel Xeon).", "BoltzTraP2, band interpolation and Boltzmann transport (12 atoms, 6 bands, 651 irreducible k-points): 27 s on 4 vCPUs (AMD EPYC).", "Together these used 39 vCPU-minutes."]}}